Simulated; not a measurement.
{"material": "amorphous Sc₀.₇Hf₀.₃O₁.₆₅ on Si", "family": "amorphous insulators on silicon, germanium and other cubic channels", "design": {"channel": "Si", "host": "Sc", "guest": "Hf", "share": 0.3, "nitrogen": 0}, "what": "one periodic stack of amorphous Sc₀.₇Hf₀.₃O₁.₆₅ and Si(001), with two interfaces", "formula": "Hf13Sc30O87Si88", "method": "A stack is periodic, with two abrupt interfaces on Si(001), and has no native oxide, interlayer, hydrogen or fixed charge. The insulator has just enough extra anions to take the electrons of the faces' cut bonds. The insulator was melted and quenched between the faces by the learned potential PET-MAD, with every mass set to 25 u, under restraints that keep the channel whole, its back bonds free of anions, the anions apart and the film unpolarised. Then r²SCAN relaxed it for up to about eight steps at one k-point, with the channel's inner planes held, and lined up the two sides by the potentials at their atoms. The insulator's edges are medians over 6 cells of the glass alone, which PET-MAD quenched and r²SCAN relaxed. They are from PBE0 with 1/ε∞ of exact exchange, in one snapshot of PET-MAD's zero-point and 300 K vibrations. The channel's edges are HSE06's at r²SCAN's lattice, with the valence edge raised as spin–orbit coupling raises r²SCAN's. The code is our DFT code, but for the channel's lattice and spin–orbit shift and the glass's ε∞, which are VASP's.", "check_against_measurements": {"summary": "This method failed its check, against internal photoemission from one group on 12 channels and photoemission from seven groups on silicon. Between channels, a change in the insulator's conduction edge over the channel's valence edge was 0.68 eV off (root mean square), where 0.5 was allowed and predicting no change gives 0.70. A change of insulator was 0.69 eV off for electrons, against 0.64, and 0.87 for holes, against 0.92. Without silica, both were about twice as far off as predicting no change. Against internal photoemission, the conduction edges of insulators other than silica lay 0.5 eV too low on silicon, on average, and 0.5 eV too high on germanium. Barriers for holes were 0.7 eV too high on average, and Al₂O₃'s and HfO₂'s on silicon 0.9 to 2.3 eV too high. Nine of the alloy channels weren't compared, SiGe among them. The channel's gap, which the barrier for electrons subtracts, is unchecked, as are the density, the permittivity and the bonds.", "properties": {}}, "caveats": ["The potential feels no long-range field, and it sets where the ions near the interface end up, and so the interface's dipole. Melting eight pairs again in r²SCAN moved their mean barriers by up to 0.7 eV, and the standard errors leave that out.", "A stack has a gap if r²SCAN gives it over 0.3 eV at its one k-point. The others are averaged in, and the mean is unsound if they are the majority.", "By our own rule, a cell is partly crystallised if its cations' strongest Bragg peak is over half a perfect crystal's. Glassy ones have 0.15 to 0.4 of it, and some lie between.", "The hybrid's gaps of these glasses can miss those of real films by about 2 eV either way. Silica's is 9.9 eV against a measured 8.9 (Afanas'ev and Stesmans, 2000)."], "against_photoemission": "This very pair wasn't compared. In the check's Sc₂O₃ on Si, the insulator's conduction edge over the channel's valence edge is 0.33 eV below one group's measured value, and the barrier for holes is 0.51 eV above what follows from that group's gap of the insulator. This design may miss by another amount.", "this_stack": {"electron_barrier_ev": 1.154, "hole_barrier_ev": 3.693, "r2scan_gap_at_one_k_point_ev": 1.2}, "mean_of_all_stacks": {"electron_barrier_ev": 1.392, "hole_barrier_ev": 3.458, "percent_with_a_gap": 100.0}, "partly_crystallised": false, "strongest_bragg_peak_of_the_cations": 0.234, "mean_atom_of_the_channel_faces": {"bonds_to_insulator_anions": 2.0, "bonds_to_insulator_cations": 0.0, "bonds_along_the_face": 0.0, "share_with_under_four_bonds": 0.0}, "largest_force_left_ev_angstrom": 0.072, "quench_ps": 14.1, "structure_from_learned_potential": {"lattice_angstrom": [[10.88, 0.0, 0.0], [0.0, 10.88, 0.0], [0.0, 0.0, 29.978]], "sites_fractional": [["Si", 0.9697, 0.9664, 0.4595], ["Si", 0.2708, 0.271, 0.4522], ["Si", 0.0223, 0.518, 0.4579], ["Si", 0.23, 0.7274, 0.4604], ["Si", 0.5243, 0.024, 0.4486], ["Si", 0.7229, 0.2392, 0.4536], ["Si", 0.4728, 0.4816, 0.449], ["Si", 0.7436, 0.7772, 0.4579], ["Si", 0.1246, 0.3788, 0.4091], ["Si", 0.3745, 0.1281, 0.4069], ["Si", 0.1211, 0.8705, 0.4132], ["Si", 0.3681, 0.6306, 0.4087], ["Si", 0.6182, 0.3738, 0.4056], ["Si", 0.8772, 0.1266, 0.414], ["Si", 0.627, 0.8803, 0.4042], ["Si", 0.8663, 0.6256, 0.4158], ["Si", 0.9996, 0.2496, 0.3653], ["Si", 0.2461, 0.9963, 0.3652], ["Si", 0.9954, 0.7466, 0.366], ["Si", 0.2489, 0.5015, 0.3627], ["Si", 0.4982, 0.2481, 0.3606], ["Si", 0.7561, 0.0066, 0.3628], ["Si", 0.4983, 0.7506, 0.363], ["Si", 0.7514, 0.502, 0.3649], ["Si", 0.125, 0.125, 0.3176], ["Si", 0.375, 0.375, 0.3176], ["Si", 0.125, 0.625, 0.3176], ["Si", 0.375, 0.875, 0.3176], ["Si", 0.625, 0.125, 0.3176], ["Si", 0.875, 0.375, 0.3176], ["Si", 0.625, 0.625, 0.3176], ["Si", 0.875, 0.875, 0.3176], ["Si", 0.0, 0.0, 0.2722], ["Si", 0.25, 0.25, 0.2722], ["Si", 0.0, 0.5, 0.2722], ["Si", 0.25, 0.75, 0.2722], ["Si", 0.5, 0.0, 0.2722], ["Si", 0.75, 0.25, 0.2722], ["Si", 0.5, 0.5, 0.2722], ["Si", 0.75, 0.75, 0.2722], ["Si", 0.125, 0.375, 0.2268], ["Si", 0.375, 0.125, 0.2268], ["Si", 0.125, 0.875, 0.2268], ["Si", 0.375, 0.625, 0.2268], ["Si", 0.625, 0.375, 0.2268], ["Si", 0.875, 0.125, 0.2268], ["Si", 0.625, 0.875, 0.2268], ["Si", 0.875, 0.625, 0.2268], ["Si", 0.0, 0.25, 0.1815], ["Si", 0.25, 0.0, 0.1815], ["Si", 0.0, 0.75, 0.1815], ["Si", 0.25, 0.5, 0.1815], ["Si", 0.5, 0.25, 0.1815], ["Si", 0.75, 0.0, 0.1815], ["Si", 0.5, 0.75, 0.1815], ["Si", 0.75, 0.5, 0.1815], ["Si", 0.125, 0.125, 0.1361], ["Si", 0.375, 0.375, 0.1361], ["Si", 0.125, 0.625, 0.1361], ["Si", 0.375, 0.875, 0.1361], ["Si", 0.625, 0.125, 0.1361], ["Si", 0.875, 0.375, 0.1361], ["Si", 0.625, 0.625, 0.1361], ["Si", 0.875, 0.875, 0.1361], ["Si", 0.0067, 0.9969, 0.0908], ["Si", 0.2503, 0.2474, 0.0889], ["Si", 0.0026, 0.5027, 0.0887], ["Si", 0.251, 0.7472, 0.0887], ["Si", 0.5019, 0.001, 0.0898], ["Si", 0.7465, 0.2499, 0.0927], ["Si", 0.4995, 0.5018, 0.0898], ["Si", 0.7548, 0.7458, 0.0891], ["Si", 0.1274, 0.3758, 0.0432], ["Si", 0.3787, 0.1242, 0.042], ["Si", 0.1306, 0.8747, 0.0419], ["Si", 0.3752, 0.6222, 0.0413], ["Si", 0.628, 0.3752, 0.0462], ["Si", 0.8744, 0.1244, 0.0511], ["Si", 0.6323, 0.8771, 0.0457], ["Si", 0.882, 0.6266, 0.0396], ["Si", 0.9777, 0.2594, 0.0051], ["Si", 0.2851, 0.97, 0.9967], ["Si", 0.9839, 0.7813, 0.9931], ["Si", 0.2681, 0.4772, 0.9937], ["Si", 0.484, 0.2755, 0.9997], ["Si", 0.7769, 0.9889, 0.0021], ["Si", 0.499, 0.7633, 0.0009], ["Si", 0.7753, 0.4701, 0.9998], ["O", 0.8077, 0.8233, 0.8155], ["O", 0.1615, 0.3536, 0.6488], ["O", 0.4786, 0.1829, 0.7172], ["O", 0.7763, 0.7493, 0.6832], ["O", 0.0551, 0.8324, 0.5913], ["O", 0.5541, 0.9033, 0.5764], ["Hf", 0.4171, 0.5776, 0.6308], ["O", 0.3319, 0.9546, 0.8338], ["O", 0.1913, 0.1652, 0.7935], ["O", 0.7116, 0.5098, 0.9537], ["Sc", 0.2129, 0.7724, 0.6988], ["O", 0.8125, 0.8487, 0.5996], ["O", 0.7467, 0.3137, 0.5002], ["O", 0.8889, 0.3103, 0.6122], ["O", 0.7112, 0.2947, 0.8815], ["O", 0.8756, 0.8841, 0.9865], ["O", 0.5327, 0.5347, 0.4941], ["Sc", 0.1573, 0.844, 0.9025], ["O", 0.2334, 0.3724, 0.7496], ["Hf", 0.7486, 0.1776, 0.6275], ["O", 0.1371, 0.0214, 0.8728], ["O", 0.897, 0.1801, 0.7701], ["O", 0.0253, 0.9967, 0.5091], ["O", 0.342, 0.1632, 0.6363], ["Sc", 0.133, 0.4192, 0.8937], ["O", 0.0699, 0.8249, 0.844], ["O", 0.9061, 0.1162, 0.8526], ["Hf", 0.3279, 0.2918, 0.8037], ["O", 0.0255, 0.1735, 0.9654], ["Sc", 0.1343, 0.5355, 0.7907], ["O", 0.1868, 0.5917, 0.7225], ["Hf", 0.8775, 0.7936, 0.7418], ["O", 0.5382, 0.5653, 0.8611], ["O", 0.734, 0.0576, 0.9565], ["Sc", 0.3057, 0.2678, 0.6889], ["Sc", 0.4842, 0.7969, 0.5261], ["O", 0.41, 0.7097, 0.5834], ["O", 0.2638, 0.4265, 0.8414], ["O", 0.4302, 0.1833, 0.8425], ["O", 0.2448, 0.9931, 0.9443], ["Sc", 0.8736, 0.3712, 0.5444], ["O", 0.5359, 0.8175, 0.8438], ["O", 0.02, 0.7851, 0.6951], ["O", 0.5342, 0.2351, 0.9512], ["O", 0.6978, 0.46, 0.7086], ["O", 0.9398, 0.5684, 0.6365], ["Sc", 0.9296, 0.9843, 0.5754], ["O", 0.0736, 0.1153, 0.5823], ["Hf", 0.5922, 0.0296, 0.719], ["Sc", 0.6016, 0.0735, 0.5446], ["Hf", 0.0932, 0.5097, 0.6692], ["O", 0.9839, 0.4521, 0.5039], ["O", 0.9022, 0.0705, 0.6443], ["Hf", 0.9471, 0.6934, 0.843], ["O", 0.3029, 0.631, 0.8005], ["O", 0.4241, 0.6578, 0.6941], ["Sc", 0.4783, 0.2762, 0.6113], ["O", 0.5524, 0.912, 0.6691], ["Sc", 0.1858, 0.0682, 0.5352], ["O", 0.3943, 0.8677, 0.9843], ["Sc", 0.9067, 0.0765, 0.7136], ["Sc", 0.6503, 0.81, 0.6242], ["Sc", 0.0418, 0.2124, 0.6355], ["Hf", 0.307, 0.0902, 0.8864], ["Sc", 0.4706, 0.8345, 0.9086], ["O", 0.3789, 0.3773, 0.9885], ["O", 0.4828, 0.0219, 0.9036], ["Hf", 0.2355, 0.7925, 0.5886], ["O", 0.5234, 0.6588, 0.7699], ["Sc", 0.6786, 0.4746, 0.8929], ["O", 0.7848, 0.5966, 0.857], ["Hf", 0.6253, 0.3027, 0.7444], ["Sc", 0.9328, 0.7527, 0.6358], ["Sc", 0.5206, 0.0215, 0.8246], ["Sc", 0.6259, 0.6432, 0.7093], ["Sc", 0.1453, 0.9712, 0.8031], ["O", 0.2177, 0.6317, 0.6331], ["O", 0.8789, 0.3644, 0.9878], ["O", 0.9763, 0.3327, 0.8871], ["O", 0.5269, 0.2413, 0.5472], ["Sc", 0.7582, 0.4801, 0.6337], ["O", 0.2886, 0.769, 0.5081], ["O", 0.5042, 0.9319, 0.7647], ["O", 0.7398, 0.3767, 0.7904], ["O", 0.1237, 0.6247, 0.4706], ["O", 0.9801, 0.4228, 0.7126], ["O", 0.3725, 0.3766, 0.4647], ["Hf", 0.811, 0.0241, 0.8063], ["O", 0.3147, 0.7435, 0.8944], ["O", 0.4587, 0.4494, 0.586], ["O", 0.9927, 0.4032, 0.7984], ["O", 0.6827, 0.0277, 0.8563], ["O", 0.6476, 0.1291, 0.7806], ["O", 0.7497, 0.4851, 0.5665], ["O", 0.7803, 0.0995, 0.5641], ["O", 0.222, 0.5064, 0.9431], ["O", 0.3979, 0.4194, 0.6753], ["O", 0.5556, 0.7316, 0.952], ["O", 0.283, 0.8695, 0.6477], ["Sc", 0.3535, 0.5862, 0.8627], ["O", 0.0735, 0.1639, 0.7007], ["Sc", 0.854, 0.4869, 0.7561], ["O", 0.5766, 0.1094, 0.616], ["Sc", 0.5906, 0.4177, 0.5387], ["O", 0.9768, 0.9507, 0.7675], ["O", 0.2237, 0.2043, 0.4967], ["O", 0.0401, 0.7611, 0.9432], ["O", 0.6112, 0.6204, 0.6383], ["O", 0.4716, 0.3822, 0.7714], ["Sc", 0.4176, 0.9908, 0.6241], ["Hf", 0.6408, 0.139, 0.9099], ["Hf", 0.6463, 0.6859, 0.8195], ["O", 0.8563, 0.8723, 0.4722], ["O", 0.4824, 0.9695, 0.4968], ["O", 0.6314, 0.122, 0.4694], ["O", 0.3045, 0.9579, 0.5682], ["O", 0.7539, 0.6518, 0.7611], ["O", 0.6492, 0.3346, 0.6299], ["O", 0.9789, 0.6501, 0.7793], ["Sc", 0.8648, 0.2945, 0.8349], ["O", 0.7668, 0.9517, 0.7367], ["O", 0.7259, 0.1699, 0.6972], ["Sc", 0.3851, 0.807, 0.7901], ["O", 0.2102, 0.2419, 0.897], ["Sc", 0.3739, 0.5315, 0.7389], ["Sc", 0.0611, 0.2718, 0.7551], ["Sc", 0.0341, 0.16, 0.9011], ["O", 0.6501, 0.7595, 0.499], ["O", 0.2372, 0.8617, 0.7557], ["O", 0.0819, 0.5769, 0.8581]]}, "structure_after_r2scan": {"lattice_angstrom": [[10.88, 0.0, 0.0], [0.0, 10.88, 0.0], [0.0, 0.0, 29.978]], "sites_fractional": [["Si", 0.9664, 0.9677, 0.4586], ["Si", 0.27, 0.2724, 0.4519], ["Si", 0.0197, 0.5184, 0.4579], ["Si", 0.2253, 0.7276, 0.4606], ["Si", 0.5215, 0.0238, 0.4479], ["Si", 0.7194, 0.2382, 0.4525], ["Si", 0.4691, 0.4833, 0.4485], ["Si", 0.7422, 0.7788, 0.457], ["Si", 0.1228, 0.3799, 0.4096], ["Si", 0.372, 0.1285, 0.4071], ["Si", 0.1183, 0.8709, 0.4136], ["Si", 0.365, 0.6325, 0.4089], ["Si", 0.6159, 0.3751, 0.4057], ["Si", 0.8758, 0.1279, 0.4138], ["Si", 0.6248, 0.8807, 0.4039], ["Si", 0.8644, 0.6258, 0.4164], ["Si", 0.9998, 0.25, 0.3649], ["Si", 0.245, 0.9956, 0.365], ["Si", 0.9942, 0.7454, 0.366], ["Si", 0.2479, 0.5009, 0.3626], ["Si", 0.4973, 0.2476, 0.3606], ["Si", 0.7553, 0.0063, 0.3625], ["Si", 0.4972, 0.7499, 0.3628], ["Si", 0.7511, 0.5016, 0.3648], ["Si", 0.125, 0.125, 0.3176], ["Si", 0.375, 0.375, 0.3176], ["Si", 0.125, 0.625, 0.3176], ["Si", 0.375, 0.875, 0.3176], ["Si", 0.625, 0.125, 0.3176], ["Si", 0.875, 0.375, 0.3176], ["Si", 0.625, 0.625, 0.3176], ["Si", 0.875, 0.875, 0.3176], ["Si", 0.0, 0.0, 0.2722], ["Si", 0.25, 0.25, 0.2722], ["Si", 0.0, 0.5, 0.2722], ["Si", 0.25, 0.75, 0.2722], ["Si", 0.5, 0.0, 0.2722], ["Si", 0.75, 0.25, 0.2722], ["Si", 0.5, 0.5, 0.2722], ["Si", 0.75, 0.75, 0.2722], ["Si", 0.125, 0.375, 0.2268], ["Si", 0.375, 0.125, 0.2268], ["Si", 0.125, 0.875, 0.2268], ["Si", 0.375, 0.625, 0.2268], ["Si", 0.625, 0.375, 0.2268], ["Si", 0.875, 0.125, 0.2268], ["Si", 0.625, 0.875, 0.2268], ["Si", 0.875, 0.625, 0.2268], ["Si", 0.0, 0.25, 0.1815], ["Si", 0.25, 0.0, 0.1815], ["Si", 0.0, 0.75, 0.1815], ["Si", 0.25, 0.5, 0.1815], ["Si", 0.5, 0.25, 0.1815], ["Si", 0.75, 0.0, 0.1815], ["Si", 0.5, 0.75, 0.1815], ["Si", 0.75, 0.5, 0.1815], ["Si", 0.125, 0.125, 0.1361], ["Si", 0.375, 0.375, 0.1361], ["Si", 0.125, 0.625, 0.1361], ["Si", 0.375, 0.875, 0.1361], ["Si", 0.625, 0.125, 0.1361], ["Si", 0.875, 0.375, 0.1361], ["Si", 0.625, 0.625, 0.1361], ["Si", 0.875, 0.875, 0.1361], ["Si", 0.0071, 0.9961, 0.0911], ["Si", 0.2507, 0.2483, 0.0885], ["Si", 0.0043, 0.5014, 0.0884], ["Si", 0.252, 0.746, 0.0889], ["Si", 0.5021, 0.0003, 0.09], ["Si", 0.7473, 0.2488, 0.0931], ["Si", 0.5005, 0.5, 0.0899], ["Si", 0.7558, 0.7453, 0.0895], ["Si", 0.1295, 0.3767, 0.0415], ["Si", 0.3789, 0.1233, 0.0419], ["Si", 0.1306, 0.8731, 0.0421], ["Si", 0.3764, 0.6208, 0.0414], ["Si", 0.6291, 0.3735, 0.0464], ["Si", 0.8747, 0.1231, 0.0515], ["Si", 0.6336, 0.8769, 0.0464], ["Si", 0.8818, 0.6253, 0.04], ["Si", 0.9778, 0.2581, 0.0059], ["Si", 0.2858, 0.9673, 0.9978], ["Si", 0.9837, 0.7786, 0.9945], ["Si", 0.2745, 0.4779, 0.9922], ["Si", 0.4865, 0.2735, 0.0003], ["Si", 0.7783, 0.9865, 0.003], ["Si", 0.5004, 0.7621, 0.0027], ["Si", 0.7765, 0.4683, 0.0005], ["O", 0.8078, 0.8192, 0.8167], ["O", 0.1578, 0.3536, 0.6491], ["O", 0.4755, 0.1789, 0.718], ["O", 0.776, 0.7494, 0.6843], ["O", 0.054, 0.834, 0.5926], ["O", 0.552, 0.9036, 0.576], ["Hf", 0.4172, 0.5783, 0.6308], ["O", 0.3303, 0.9523, 0.8348], ["O", 0.1898, 0.1614, 0.7939], ["O", 0.7139, 0.5092, 0.954], ["Sc", 0.2129, 0.7706, 0.6994], ["O", 0.8103, 0.8515, 0.6005], ["O", 0.7429, 0.3113, 0.4998], ["O", 0.8849, 0.3099, 0.6131], ["O", 0.7111, 0.2911, 0.8813], ["O", 0.8774, 0.8831, 0.9865], ["O", 0.5272, 0.539, 0.4939], ["Sc", 0.1563, 0.8397, 0.9042], ["O", 0.232, 0.3697, 0.75], ["Hf", 0.7454, 0.1758, 0.6278], ["O", 0.1352, 0.0174, 0.8739], ["O", 0.8964, 0.176, 0.7703], ["O", 0.0225, 0.9978, 0.5087], ["O", 0.341, 0.1643, 0.6363], ["Sc", 0.1315, 0.4131, 0.8943], ["O", 0.0694, 0.8204, 0.8451], ["O", 0.9054, 0.1118, 0.8525], ["Hf", 0.3271, 0.2884, 0.8036], ["O", 0.024, 0.1695, 0.9663], ["Sc", 0.1344, 0.5334, 0.7915], ["O", 0.188, 0.59, 0.7234], ["Hf", 0.8781, 0.7903, 0.7425], ["O", 0.5343, 0.5627, 0.8627], ["O", 0.7351, 0.0544, 0.9568], ["Sc", 0.3047, 0.267, 0.6891], ["Sc", 0.4826, 0.7964, 0.5249], ["O", 0.4087, 0.7111, 0.5839], ["O", 0.2608, 0.4187, 0.8423], ["O", 0.427, 0.1804, 0.8429], ["O", 0.2459, 0.9876, 0.9447], ["Sc", 0.8705, 0.3646, 0.5437], ["O", 0.5363, 0.8147, 0.8453], ["O", 0.0201, 0.7814, 0.6958], ["O", 0.5377, 0.2344, 0.9514], ["O", 0.6969, 0.459, 0.7093], ["O", 0.9382, 0.5686, 0.637], ["Sc", 0.928, 0.9853, 0.5746], ["O", 0.0698, 0.1182, 0.5813], ["Hf", 0.5894, 0.0258, 0.7206], ["Sc", 0.6001, 0.0737, 0.5435], ["Hf", 0.092, 0.5097, 0.6697], ["O", 0.9793, 0.4487, 0.5035], ["O", 0.9001, 0.0698, 0.6444], ["Hf", 0.9461, 0.6889, 0.8446], ["O", 0.3036, 0.6232, 0.8029], ["O", 0.425, 0.6559, 0.6949], ["Sc", 0.4773, 0.2776, 0.6109], ["O", 0.5524, 0.9138, 0.6691], ["Sc", 0.1827, 0.0683, 0.534], ["O", 0.3961, 0.8664, 0.9854], ["Sc", 0.9052, 0.0736, 0.7139], ["Sc", 0.6474, 0.8107, 0.6239], ["Sc", 0.0391, 0.2116, 0.6354], ["Hf", 0.3047, 0.0873, 0.8875], ["Sc", 0.4704, 0.8328, 0.9105], ["O", 0.3834, 0.3761, 0.9877], ["O", 0.4825, 0.0207, 0.9042], ["Hf", 0.2342, 0.793, 0.5886], ["O", 0.5223, 0.6565, 0.7709], ["Sc", 0.6757, 0.47, 0.8941], ["O", 0.7831, 0.5892, 0.8568], ["Hf", 0.625, 0.2996, 0.7443], ["Sc", 0.931, 0.7535, 0.6363], ["Sc", 0.519, 0.019, 0.8256], ["Sc", 0.626, 0.6422, 0.71], ["Sc", 0.143, 0.9667, 0.8041], ["O", 0.2175, 0.6316, 0.6341], ["O", 0.8791, 0.3622, 0.9877], ["O", 0.9747, 0.3275, 0.8877], ["O", 0.525, 0.2419, 0.5468], ["Sc", 0.7577, 0.4775, 0.6333], ["O", 0.2851, 0.7705, 0.5086], ["O", 0.5012, 0.9279, 0.7661], ["O", 0.7398, 0.3716, 0.7902], ["O", 0.1206, 0.6241, 0.4727], ["O", 0.9802, 0.4229, 0.7135], ["O", 0.3724, 0.3765, 0.4657], ["Hf", 0.809, 0.019, 0.8071], ["O", 0.315, 0.7433, 0.8939], ["O", 0.4614, 0.4511, 0.5861], ["O", 0.9921, 0.3994, 0.7991], ["O", 0.6817, 0.0229, 0.857], ["O", 0.646, 0.1257, 0.7815], ["O", 0.746, 0.4789, 0.5666], ["O", 0.7792, 0.1017, 0.564], ["O", 0.2387, 0.5069, 0.9394], ["O", 0.3958, 0.4187, 0.6752], ["O", 0.5555, 0.7293, 0.9534], ["O", 0.2838, 0.8684, 0.6482], ["Sc", 0.3485, 0.5778, 0.8677], ["O", 0.0707, 0.1627, 0.7009], ["Sc", 0.8528, 0.4847, 0.7569], ["O", 0.5739, 0.1095, 0.6148], ["Sc", 0.5873, 0.4178, 0.5366], ["O", 0.9763, 0.9466, 0.768], ["O", 0.2216, 0.2051, 0.4965], ["O", 0.0381, 0.7545, 0.944], ["O", 0.6108, 0.6209, 0.6387], ["O", 0.4706, 0.3787, 0.7709], ["Sc", 0.415, 0.9918, 0.6237], ["Hf", 0.6417, 0.1359, 0.9109], ["Hf", 0.6443, 0.6818, 0.8208], ["O", 0.8529, 0.8751, 0.4725], ["O", 0.4792, 0.9698, 0.4965], ["O", 0.6292, 0.1209, 0.4689], ["O", 0.2998, 0.9595, 0.5692], ["O", 0.7527, 0.6501, 0.7618], ["O", 0.6469, 0.3321, 0.6323], ["O", 0.9781, 0.6466, 0.7806], ["Sc", 0.8638, 0.2903, 0.8354], ["O", 0.7655, 0.9489, 0.7377], ["O", 0.7239, 0.1663, 0.6978], ["Sc", 0.3828, 0.8015, 0.7934], ["O", 0.2068, 0.2375, 0.8988], ["Sc", 0.3742, 0.5301, 0.7398], ["Sc", 0.0604, 0.2685, 0.7558], ["Sc", 0.0308, 0.155, 0.9023], ["O", 0.6491, 0.7605, 0.4987], ["O", 0.2365, 0.8546, 0.7577], ["O", 0.0812, 0.572, 0.8589]]}, "definitions": "The barrier for holes is the channel's valence edge less the insulator's, and that for electrons is the insulator's conduction edge less the channel's. By our own rule, the glass's valence edge passes over one filled level for every 20 anions, which in oxides usually puts it 0.2 to 0.7 eV under the highest, and with nitrogen can put it further. Its conduction edge passes over up to as many empty levels that are spread over fewer than ten atoms.", "run_times": ["r²SCAN and HSE06 on the channel's crystal in our DFT code (8 atoms): 26 s on 16 vCPUs (Intel Xeon).", "melt, quench and vibrations of the glass with PET-MAD, 6 runs (106 atoms): 2,144 to 2,496 s each on 4 vCPUs (AMD EPYC).", "r²SCAN relaxation of the glass in our DFT code, 6 runs (106 atoms): 123 to 432 s each on 16 vCPUs (AMD EPYC).", "levels of the glass in our DFT code, once with HSE06 and twice with dielectric-dependent PBE0, 6 runs (106 atoms): 331 to 593 s each on 16 vCPUs (AMD EPYC).", "melt and quench of the insulator on the channel with PET-MAD, 10 runs (218 atoms): 603 to 1,616 s each on 16 vCPUs (AMD EPYC, Intel Xeon).", "r²SCAN relaxation of the stack in our DFT code, 10 runs (218 atoms): 156 to 332 s each on 16 vCPUs (AMD EPYC, Intel Xeon)."]}